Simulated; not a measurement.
{"material": "AlN with B on 25% of the cation sites, with the dopants filling whole columns along c, stress-free", "series": ["AlN with 12 B on cation sites, in a cell of 48 formula units, stress-free: the dopants' arrangement changes", "AlN with 12 X on cation sites, in a cell of 48 formula units, with the dopants filling whole columns along c, stress-free: the element X changes", "AlN with n B on cation sites, in a cell of 48 formula units, with the dopants filling whole columns along c, stress-free: the number n changes"], "method": "Plane-wave PAW DFT in our DFT code, with static nuclei, in a neutral periodic cell of 48 formula units, Al36B12N48. Structures were searched with the learned potential PET-MAD, which also proposed the steps, and relaxed on r²SCAN+rVV10's forces at the k-point (¼, ¼, ¼). Values in r²SCAN, PBEsol and LDA are each relaxed again in that functional, on its own lattice, and HSE06's are single points on the r²SCAN+rVV10 structures. Energies, gaps and charges are taken on four k-points that include Γ, after a search for lower electronic states, which also tries spin in the main method, and in the others if the gap is narrow. A gap is between the last filled and the first empty level there, a defect's included. The smooth cutoff is centred at 570 eV, or 510 eV in HSE06. The cell's size and c/a are free, and it keeps its hexagonal shape. Coordinations are Hoppe's effective ones, with their weighted bond lengths. The dopants' and vacancies' sites aren't searched again in the reversed state, so it can differ in energy. Uniform reversal is a climbing elastic band on which the columns of atoms along c are held in step. The atoms are otherwise free. A barrier is its top over the starting state. That top wasn't tested for a second unstable direction, so a lower way may lie beside it. The polarisation is half the charge that a reversal moves along c, by Berry phases. Those phases, and the images' and the reversed state's energies, are at (¼, ¼, ¼). The steepest slope is the field along c at which the band's own path would run downhill throughout. Nothing is relaxed in a field, so it only estimates the intrinsic coercive field. Real films switch by nuclei and moving walls, at lower fields. The free path holds no atoms, and its barrier depends on the cell's size. It was searched with PET-MAD, on which its way between the saddles rests. The other methods have only the saddle that is highest in the main one.", "known_errors": ["The checks against measurements give mean differences, for r²SCAN+rVV10 unless another method is named. Our marks were set beforehand. A value's is in brackets, and changes between compositions or stresses have to be within 50% of their size, with 80% going the right way.", "The polarisation, against the remanent one of AlScN, AlBN, AlYN, AlGdN, GaScN and ZnMgO films: 7% off on 15 values (mark 10%); the changes are 37% off; 6 of 6 go the right way. This met our marks.", "The steepest slope of a uniform reversal's energy against its polarisation, in stress-free cells, against alloy films' coercive fields: 4.0 times as large on 9 values (mark 50%). This missed our marks. In clamped AlScN it's 6 times. Films switch by nuclei and moving walls.", "That slope's relative changes, against those of coercive fields: the changes are 39% off; 12 of 14 go the right way. This met our marks.", "Barriers have no measured values. Other dopants weren't checked, nor the effects of vacancies.", "VASP's r²SCAN+rVV10 differs by 1% on 6 barriers (of 228 meV per formula unit on average).", "In undoped crystals, on 24 barriers (of 409 meV per formula unit on average), the differences from the RPA are 3% for r²SCAN+rVV10, 4% for r²SCAN, 8% for PBEsol, 4% for LDA and 2% for HSE06.", "The free path is searched twice, the second time harder, and the lower sound one is kept. ", "Our DFT code warns that the Berry phases' mesh is coarse, but 2×2×4 k-points changed 7 polarisations by 0.2% at most.", "Another quasi-random arrangement of the dopants changed 12 uniform barriers by 4% on average, and 19 meV per formula unit at most."], "doubts": ["Some of these results are doubtful; see the notes after them."], "starting_state": {"r²SCAN+rVV10": {"a_A": 2.979, "c_A": 4.758, "c_over_a": 1.597, "mean_u": 0.3827, "least_and_most_buckling_of_a_column_A": [0.43, 0.81], "volume_per_cation_site_A3": 18.28, "by_element": {"Al": {"coordination": 4.0, "bond_A": 1.872, "bader_charge_e": 2.5}, "B": {"coordination": 3.8, "bond_A": 1.633, "bader_charge_e": 2.2}, "N": {"coordination": 3.5, "bond_A": 1.777, "bader_charge_e": -2.42}}}, "gap_eV": {"r²SCAN+rVV10": 5.1, "HSE06": 5.86}}, "uniform_reversal": {"by the layered hexagonal structure": {"motion": "Each buckled layer flattens, and buckles the other way.", "barrier_meV_per_formula_unit": {"r²SCAN+rVV10": 467.4, "r²SCAN": 470.1, "HSE06": 474.0}, "polarisation_uC_per_cm2": {"r²SCAN+rVV10": 145.6, "r²SCAN": 145.3, "PBEsol": 144.3, "LDA": 146.6}, "steepest_slope_as_a_field_there_and_back_MV_per_cm": {"r²SCAN+rVV10": [40.1, 40.1], "r²SCAN": [41.0, 41.0]}, "reversed_state's_energy_meV_per_formula_unit": {"r²SCAN+rVV10": 0.0, "r²SCAN": 0.0, "PBEsol": 0.0, "LDA": 0.0}, "no_field": "In PBEsol and LDA the band takes another way, or is too irregular for one.", "r²SCAN+rVV10": {"anions'_mean_travel_against_the_cations_A": 1.116, "effective_charge_of_an_anion_over_that_travel_e": -2.98, "images": {"charge_switched_uC_per_cm2": [0.0, 6.9, 19.4, 39.9, 68.4, 104.1, 145.6, 187.0, 222.7, 251.2, 271.6, 284.0, 291.2], "energy_meV_per_formula_unit": [0.0, 16.9, 63.8, 147.4, 276.6, 409.0, 467.7, 409.3, 277.0, 147.7, 64.3, 17.7, 0.0], "largest_force_left_eV_per_A": 0.05}}, "top": {"r²SCAN+rVV10": {"a_A": 3.061, "c_A": 4.465, "c_over_a": 1.459, "mean_u": 0.5, "least_and_most_buckling_of_a_column_A": [0.0, 0.0], "volume_per_cation_site_A3": 18.12, "by_element": {"Al": {"coordination": 3.5, "bond_A": 1.864, "bader_charge_e": 2.52}, "B": {"coordination": 2.9, "bond_A": 1.561, "bader_charge_e": 2.22}, "N": {"coordination": 2.8, "bond_A": 1.731, "bader_charge_e": -2.44}}}, "gap_eV": {"r²SCAN+rVV10": 2.2, "HSE06": 2.88}}}}, "lowest_free_path_found": {"search": "PET-MAD relaxed 10 paths, towards 1 reversed state. The one that was kept, by its r²SCAN+rVV10 top, began as the route by the layered hexagonal structure, taken by single columns. It has 22 high summits in PET-MAD, of which r²SCAN+rVV10 refined 1.", "barrier_meV_per_formula_unit": {"r²SCAN+rVV10": 86.9, "r²SCAN": 82.8, "PBEsol": 89.6, "LDA": 94.4, "HSE06": 86.7}, "r²SCAN+rVV10": {"barrier_eV_per_cell": 4.17, "barrier_over_the_lowest_uniform_one": 0.19, "columns_at_the_top": {"under a fifth of the way": 4, "on their way": 1, "over four fifths of the way": 19}}, "top": {"r²SCAN+rVV10": {"a_A": 2.976, "c_A": 4.877, "c_over_a": 1.639, "mean_u": 0.574, "least_and_most_buckling_of_a_column_A": [-0.84, 0.87], "volume_per_cation_site_A3": 18.7, "by_element": {"Al": {"coordination": 3.9, "bond_A": 1.868, "bader_charge_e": 2.5}, "B": {"coordination": 3.6, "bond_A": 1.612, "bader_charge_e": 2.21}, "N": {"coordination": 3.4, "bond_A": 1.769, "bader_charge_e": -2.43}}}, "gap_eV": {"r²SCAN+rVV10": 4.23, "HSE06": 4.97}}}, "changes": {"from": "AlN with B on 25% of the cation sites, stress-free", "the barrier to uniform reversal by the layered hexagonal structure, in meV per formula unit": {"r²SCAN+rVV10": 166.8, "r²SCAN": 170.6, "HSE06": 170.6, "methods_agree_on_the_sign": "yes among these, but there is no value in PBEsol and LDA"}, "the barrier on the lowest free path found, in meV per formula unit": {"r²SCAN+rVV10": 22.7, "r²SCAN": 23.4, "PBEsol": 24.7, "LDA": 24.6, "HSE06": 26.5, "methods_agree_on_the_sign": "yes"}, "the polarisation that reverses by the layered hexagonal structure, in μC/cm²": {"r²SCAN+rVV10": 0.6, "r²SCAN": 0.5, "PBEsol": 0.2, "LDA": 0.1, "methods_agree_on_the_sign": "too close to tell"}}, "r²SCAN+rVV10_structure_at_the_top_by_the_layered_hexagonal_structure": {"cell_A": [[9.184, 0.0, 0.0], [0.0, 10.605, 0.0], [0.0, 0.0, 8.93]], "fractional_positions": {"Al": "0.0075 0.9973 0.9707; 0.1751 0.2513 0.9707; 0.9974 0.1720 0.2207; 0.1800 0.4277 0.2206; 0.0075 0.9973 0.4707; 0.1751 0.2513 0.4707; 0.9974 0.1720 0.7207; 0.1801 0.4277 0.7206; 0.0015 0.5003 0.9707; 0.1835 0.7415 0.9707; 0.9963 0.6634 0.2207; 0.1796 0.9078 0.2207; 0.0015 0.5003 0.4707; 0.1835 0.7415 0.4707; 0.9963 0.6634 0.7207; 0.1796 0.9078 0.7207; 0.4896 0.2607 0.9707; 0.3390 0.1674 0.2207; 0.4896 0.2607 0.4707; 0.3390 0.1674 0.7207; 0.4909 0.7403 0.9707; 0.4966 0.9060 0.2207; 0.4909 0.7403 0.4707; 0.4966 0.9060 0.7207; 0.6551 0.0044 0.9707; 0.8317 0.2609 0.9707; 0.6609 0.1841 0.2207; 0.6551 0.0044 0.4707; 0.8317 0.2609 0.4707; 0.6609 0.1842 0.7207; 0.6539 0.5011 0.9706; 0.8242 0.7465 0.9707; 0.8242 0.9116 0.2207; 0.6539 0.5011 0.4707; 0.8242 0.7465 0.4707; 0.8242 0.9116 0.7207", "B": "0.3350 0.9961 0.9706; 0.4998 0.4324 0.2207; 0.3350 0.9961 0.4707; 0.4998 0.4325 0.7207; 0.3392 0.5017 0.9709; 0.3548 0.6491 0.2207; 0.3392 0.5017 0.4705; 0.3549 0.6491 0.7207; 0.8292 0.4224 0.2207; 0.8293 0.4224 0.7207; 0.6580 0.6534 0.2206; 0.6580 0.6534 0.7207", "N": "0.0021 0.9931 0.2207; 0.1703 0.2555 0.2207; 0.9995 0.1699 0.4707; 0.1898 0.4288 0.4706; 0.0021 0.9931 0.7207; 0.1703 0.2556 0.7207; 0.9995 0.1699 0.9707; 0.1898 0.4288 0.9707; 0.9812 0.4902 0.2207; 0.1972 0.7278 0.2207; 0.0026 0.6734 0.4707; 0.1911 0.9194 0.4707; 0.9812 0.4902 0.7207; 0.1972 0.7278 0.7207; 0.0026 0.6734 0.9707; 0.1911 0.9194 0.9707; 0.3384 0.0004 0.2207; 0.4948 0.2839 0.2207; 0.3368 0.1445 0.4707; 0.4752 0.4287 0.4706; 0.3384 0.0004 0.7207; 0.4948 0.2840 0.7207; 0.3368 0.1445 0.9706; 0.4752 0.4287 0.9708; 0.3605 0.5095 0.2207; 0.5021 0.7246 0.2207; 0.3361 0.6393 0.4706; 0.4772 0.9174 0.4707; 0.3605 0.5095 0.7207; 0.5021 0.7246 0.7207; 0.3361 0.6393 0.9707; 0.4772 0.9174 0.9707; 0.6596 0.0081 0.2206; 0.8309 0.2772 0.2207; 0.6611 0.1757 0.4707; 0.8280 0.4264 0.4707; 0.6596 0.0081 0.7206; 0.8310 0.2772 0.7207; 0.6611 0.1757 0.9707; 0.8280 0.4264 0.9705; 0.6612 0.5021 0.2206; 0.8048 0.7345 0.2207; 0.6598 0.6662 0.4706; 0.8291 0.9179 0.4707; 0.6611 0.5021 0.7206; 0.8048 0.7345 0.7207; 0.6598 0.6662 0.9707; 0.8291 0.9179 0.9707"}}, "notes_on_the_results": {"doubts": ["In PBEsol the band by the layered hexagonal structure settled on another way than in r²SCAN+rVV10, so its top (345.1 meV per formula unit) isn't counted as this route's barrier.", "In LDA the band by the layered hexagonal structure settled on another way than in r²SCAN+rVV10, so its top (346.4 meV per formula unit) isn't counted as this route's barrier."]}, "run_times": ["one route's r²SCAN+rVV10 relaxations and elastic bands in our DFT code, with starts and steps from PET-MAD (96 atoms): 956 s on 8 vCPUs (Intel Xeon).", "a search for paths with PET-MAD, and its r²SCAN+rVV10 saddles in our DFT code, 2 runs (96 atoms): 2,382 to 5,945 s each on 16 vCPUs (AMD EPYC, Intel Xeon).", "r²SCAN+rVV10 single points in our DFT code, with a search for lower electronic states and Bader charges (96 atoms): 531 s on 8 vCPUs (Intel Xeon).", "the phases, bands and saddle relaxed again in r²SCAN, in our DFT code, with steps from PET-MAD (96 atoms): 470 s on 8 vCPUs (AMD EPYC).", "r²SCAN single points in our DFT code, with a search for lower electronic states (96 atoms): 49 s on 8 vCPUs (AMD EPYC).", "the phases, bands and saddle relaxed again in PBEsol, in our DFT code, with steps from PET-MAD (96 atoms): 5,065 s on 8 vCPUs (Intel Xeon).", "PBEsol single points in our DFT code, with a search for lower electronic states (96 atoms): 149 s on 8 vCPUs (Intel Xeon).", "the phases, bands and saddle relaxed again in LDA, in our DFT code, with steps from PET-MAD (96 atoms): 3,455 s on 8 vCPUs (Intel Xeon).", "LDA single points in our DFT code, with a search for lower electronic states (96 atoms): 74 s on 8 vCPUs (Intel Xeon).", "HSE06 single points in our DFT code, with a search for lower electronic states (96 atoms): 804 s on 16 vCPUs (Intel Xeon).", "r²SCAN+rVV10 single points in our DFT code, with a search for lower electronic states and Berry phases (96 atoms): 113 s on 8 vCPUs (AMD EPYC 9755).", "r²SCAN single points in our DFT code, with a search for lower electronic states and Berry phases (96 atoms): 93 s on 8 vCPUs (AMD EPYC).", "PBEsol single points in our DFT code, with a search for lower electronic states and Berry phases (96 atoms): 365 s on 8 vCPUs (Intel Xeon).", "LDA single points in our DFT code, with a search for lower electronic states and Berry phases (96 atoms): 123 s on 8 vCPUs (Intel Xeon)."]}